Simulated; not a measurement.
{"formula": "C15H10N2O", "space_group": "P-1", "property": "orbital make-up of the electronic states", "method": {"name": "r²SCAN+rVV10, with Löwdin's projections of the states", "program": "our DFT code", "known_error": "In our tests on 61 crystals, our DFT code and VASP agreed within 0.05 eV on a centre and 1 point on a share nine times in ten, but another choice of orbitals often changes a share by 10 to 60% of itself, and typically moves a centre by 0.1 eV, or by 0.3 for an early metal's d and 0.7 for a metal's p."}, "notes": ["Our DFT code projects the states on free atoms' orbitals, made orthogonal by Löwdin's method, and our own script averages over energy, so counts and shares are approximate.", "A shell's centre is the mean energy of the middle 80% of its filled states, over all its element's atoms, and its marks are the means around their 10% and 90% points. Its count includes its share of the bonds, so a formally empty shell has one too.", "What a shell has below the lowest energy that is counted, as in the 2s bands of N, O and F, is left out, so its count can be short.", "Energies are from the valence-band top, and states are counted down to −12 eV. A shell may have gaps between its marks, so its centre is a mean and needn't be a level. Weight in a distant band can pull a mark far out, and the centre too.", "The shares of the highest filled and the lowest empty state are means over any states that are degenerate with them. Those within 0.3 eV can differ, since a flatter band nearby can outweigh that state.", "The rest of the states lies in shells that aren't named, such as most elements' outer s, or in no orbital, as between the atoms.", "The remaining notes are on the crystal's structure and ground state.", "In a crystal of molecules, the gap in r²SCAN+rVV10 was typically 35 to 45% narrower than by G₀W₀ in our tests."], "values": {"filled_shells": {"C 2p": {"electrons_per_atom": 2.7, "centre_eV": -4.49, "lower_mark_eV": -9.2, "upper_mark_eV": -0.7}, "H 1s": {"electrons_per_atom": 0.7, "centre_eV": -5.21, "lower_mark_eV": -9.2, "upper_mark_eV": -2.2}, "O 2p": {"electrons_per_atom": 4.1, "centre_eV": -4.24, "lower_mark_eV": -8.1, "upper_mark_eV": -0.7}, "N 2p": {"electrons_per_atom": 3.5, "centre_eV": -3.1, "lower_mark_eV": -4.2, "upper_mark_eV": -1.7}}, "shares_within_0.3_eV_of_the_valence_band_top_percent": {"C 2p": 78, "O 2p": 13, "N 2p": 6, "H 1s": 2, "the rest": 1}, "shares_within_0.3_eV_of_the_conduction_band_bottom_percent": {"C 2p": 70, "N 2p": 25, "O 2p": 2, "the rest": 3}, "shares_of_the_highest_filled_state_percent": {"C 2p": 65, "O 2p": 29, "H 1s": 3, "N 2p": 3, "the rest": 1}, "shares_of_the_lowest_empty_state_percent": {"C 2p": 71, "N 2p": 23, "O 2p": 2, "H 1s": 1, "the rest": 3}}, "structure": {"cell": {"a": 6.609, "b": 8.778, "c": 9.586, "alpha": 91.95, "beta": 92.56, "gamma": 93.07}, "sites": [["C", "2i", -0.0189, 0.0837, 0.1681], ["C", "2i", 0.0164, 0.201, 0.0772], ["C", "2i", 0.1418, 0.0021, 0.2188], ["C", "2i", 0.2124, 0.2374, 0.0361], ["C", "2i", 0.2375, 0.2691, 0.5533], ["C", "2i", 0.2452, 0.3555, 0.9295], ["C", "2i", 0.2447, 0.3555, 0.6795], ["C", "2i", 0.2404, 0.3405, 0.4278], ["C", "2i", 0.2564, 0.5151, 0.6783], ["C", "2i", 0.2511, 0.5001, 0.4239], ["C", "2i", 0.2594, 0.5867, 0.5506], ["C", "2i", 0.2571, 0.5699, 0.2929], ["C", "2i", 0.2732, 0.7487, 0.5484], ["C", "2i", 0.3379, 0.0379, 0.1786], ["C", "2i", 0.3732, 0.1554, 0.0872], ["H", "2i", 0.1083, 0.7383, 0.9676], ["H", "2i", 0.1714, 0.9467, 0.8019], ["H", "2i", 0.1244, 0.4358, 0.9291], ["H", "2i", 0.1143, 0.9101, 0.289], ["H", "2i", 0.2323, 0.1455, 0.5561], ["H", "2i", 0.2356, 0.2734, 0.3308], ["H", "2i", 0.2642, 0.5848, 0.7738], ["H", "2i", 0.3929, 0.4175, 0.945], ["H", "2i", 0.4625, -0.0264, 0.2182], ["H", "2i", 0.525, 0.1818, 0.0525], ["O", "2i", 0.2399, 0.2747, 0.795], ["N", "2i", 0.2635, 0.6214, 0.1834], ["N", "2i", 0.2845, 0.8804, 0.5459]], "relaxed_in": "r²SCAN+rVV10", "starting_structure": "a measured one from the Crystallography Open Database"}, "ground_state": {"method": "r²SCAN+rVV10", "program": "our DFT code", "energy_above_hull_meV_per_atom": 273, "magnetic_order": "none"}, "notes_on_the_results": {"notes": ["The remaining notes are on the crystal's structure and ground state.", "Its volume ends 8% smaller than in the measured structure from which it began. The calculation leaves out thermal and zero-point expansion."]}, "run_times": {"this_property": ["Our DFT code, r²SCAN+rVV10 single point with density of states (56 atoms, 36 k-points, 378-point k-mesh for the density of states): 1.7 min on 16 vCPUs (AMD EPYC)."]}}